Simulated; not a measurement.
{"formula": "Cs3Li2I5", "space_group": "Imm2", "property": "orbital make-up of the electronic states", "method": {"name": "r²SCAN+rVV10, with Löwdin's projections of the states", "program": "our DFT code", "known_error": "In our tests on 61 crystals, our DFT code and VASP agreed within 0.05 eV on a centre and 1 point on a share nine times in ten, but another choice of orbitals often changes a share by 10 to 60% of itself, and typically moves a centre by 0.1 eV, or by 0.3 for an early metal's d and 0.7 for a metal's p."}, "notes": ["Our DFT code projects the states on free atoms' orbitals, made orthogonal by Löwdin's method, and our own script averages over energy, so counts and shares are approximate.", "A shell's centre is the mean energy of the middle 80% of its filled states, over all its element's atoms, and its marks are the means around their 10% and 90% points. Its count includes its share of the bonds, so a formally empty shell has one too.", "Energies are from the valence-band top, and states are counted down to −17 eV. A shell may have gaps between its marks, so its centre is a mean and needn't be a level. Weight in a distant band can pull a mark far out, and the centre too.", "The shares of the highest filled and the lowest empty state are means over any states that are degenerate with them. Those within 0.3 eV can differ, since a flatter band nearby can outweigh that state.", "The empty d shell of Cs isn't projected on, so the other atoms' shares take in part of that weight.", "These states are calculated without spin–orbit coupling, which would split Cs 5p and I 5p.", "The remaining notes are on the crystal's structure and ground state.", "The gap of a halide in r²SCAN+rVV10 is typically 25 to 35% too narrow, by our tests.", "With spin–orbit coupling a gap in r²SCAN+rVV10 is usually too narrow, so it needn't be nearer the real one than the gap without."], "caution": "Some of these results are doubtful; see the notes after them.", "values": {"filled_shells": {"Cs 5p": {"electrons_per_atom": 6.0, "centre_eV": -7.53, "lower_mark_eV": -7.7, "upper_mark_eV": -7.4}, "I 5p": {"electrons_per_atom": 5.7, "centre_eV": -1.06, "lower_mark_eV": -2.0, "upper_mark_eV": -0.4}}, "shares_within_0.3_eV_of_the_valence_band_top_percent": {"I 5p": 99, "the rest": 1}, "shares_within_0.3_eV_of_the_conduction_band_bottom_percent": {"I 5p": 1, "the rest": 99}, "shares_of_the_highest_filled_state_percent": {"I 5p": 99, "the rest": 1}, "shares_of_the_lowest_empty_state_percent": {"the rest": 100}}, "structure": {"cell": {"a": 4.644, "b": 27.165, "c": 6.468}, "sites": [["Cs", "2a", 0, 0, 0], ["Cs", "4d", 0, 0.1179, 0.4985], ["Li", "4d", 0, 0.2836, 0.4574], ["I", "2b", 0, 0.5, 0.0008], ["I", "4d", 0, 0.2699, 0.0269], ["I", "4d", 0, 0.384, 0.5038]], "relaxed_in": "r²SCAN+rVV10", "starting_structure": "a calculated one from the Open Quantum Materials Database"}, "ground_state": {"method": "r²SCAN+rVV10", "program": "our DFT code", "energy_above_hull_meV_per_atom": 1, "magnetic_order": "none"}, "notes_on_the_results": {"notes": ["The highest energy at which Cs 5p holds most of the states is −7.32 eV, and the next band begins 4.75 eV above that.", "The rest of the states lies in shells that aren't named, such as most elements' outer s, or in no orbital, as between the atoms. At the conduction-band bottom it is so large that the named shells are a poor description. Most metals' empty p shells aren't projected on, so their neighbours' counts and shares take in part of that weight."]}, "run_times": {"this_property": ["Our DFT code, r²SCAN+rVV10 single point with density of states (10 atoms, 6×6×6 k-mesh, 12×12×12 k-mesh for the density of states): 2.6 min on 16 vCPUs (Intel Xeon)."]}}